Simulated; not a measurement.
{"formula": "CaLa3Mg", "space_group": "C2/m", "property": "electric field gradients and quadrupole couplings", "method": {"name": "r²SCAN", "program": "dft", "known_error": "In our tests on 74 crystals, none a known magnet or with a U, 83 quadrupole couplings lay typically 10% from the measured ones, but small ones can be far off, and in four salts with nearly degenerate d orbitals Fe's Mössbauer splittings were mostly 1.6 to 3 times too large."}, "notes": ["The gradients are for atoms at rest. Vzz is the tensor's principal value of largest size. A coupling is the size of eQVzz/h, for the isotope's tabulated quadrupole moment Q (Stone, IAEA, INDC(NDS)-0833, 2021). A site's number counts its element's sites in the structure's order.", "The remaining notes are on the crystal's structure and ground state.", "r²SCAN can give a metal moments that are too large, or that the real one lacks, and can choose the wrong order."], "caution": "Some of these results are doubtful; see the notes after them.", "values": {"sites": {"Ca": {"Vzz_1e21_V_per_m2": -0.92, "asymmetry": 0.79, "isotope": "43Ca", "quadrupole_coupling_size_MHz": 0.91, "highest_NQR_line_MHz": 0.182}, "La1": {"Vzz_1e21_V_per_m2": -4.26, "asymmetry": 0.84, "Vzz_axis": "at 35° to its shortest bond (to Mg)", "isotope": "139La", "quadrupole_coupling_size_MHz": 21.2, "highest_NQR_line_MHz": 4.2}, "La2": {"Vzz_1e21_V_per_m2": -6.71, "asymmetry": 0.76, "Vzz_axis": "at 38° to its shortest bond (to Mg)", "isotope": "139La", "quadrupole_coupling_size_MHz": 33.4, "highest_NQR_line_MHz": 6.72}, "La3": {"Vzz_1e21_V_per_m2": -3.69, "asymmetry": 0.64, "Vzz_axis": "at 72° to its shortest bond (to La)", "isotope": "139La", "quadrupole_coupling_size_MHz": 18.4, "highest_NQR_line_MHz": 3.77}, "Mg": {"Vzz_1e21_V_per_m2": -0.29, "asymmetry": 0.41, "isotope": "25Mg", "quadrupole_coupling_size_MHz": 1.39, "highest_NQR_line_MHz": 0.403}}}, "structure": {"cell": {"a": 14.114, "b": 3.83, "c": 13.357, "beta": 96.33}, "sites": [["Ca", "4i", 0.2231, 0, 0.2523], ["La", "4i", 0.034, 0, 0.6837], ["La", "4i", 0.1497, 0, 0.9453], ["La", "4i", 0.3617, 0, 0.5146], ["Mg", "4i", 0.4478, 0, 0.8775]], "relaxed_in": "r²SCAN", "starting_structure": "a calculated one from the Alexandria database"}, "ground_state": {"method": "r²SCAN", "program": "dft", "energy_above_hull_meV_per_atom": 43, "magnetic_order": "antiferromagnetic", "kind_of_order_is_decided_in_this_method": false}, "notes_on_the_results": {"notes": ["The run for the nuclei lost most of the crystal's weak moments, so its values aren't those of the magnetic state.", "At Ca and Mg, a coarser mesh of k-points may change the gradient by up to a quarter, or by 0.04 × 10²¹ V/m² where it is small.", "Where the asymmetry is near 1, Vzz's sign and axis say little.", "The remaining notes are on the crystal's structure and ground state.", "The magnetic order is undecided, since the lowest states are too close to rank with confidence.", "In its magnetic order, a distortion shifts atoms by up to 0.03 Å, which is averaged out in the structure that is given."]}, "run_times": {"this_property": ["r²SCAN single point with electric field gradients, 2 runs (20 atoms, spin-polarised): 12 min (140 k-points) and 25 min (288 k-points) on 16 vCPUs (AMD EPYC)."]}}